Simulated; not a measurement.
{"formula": "Ti2Ni2GaSb", "space_group": "I-42d", "property": "point defect", "of": {"defect": "Te on Sb's site"}, "method": {"name": "HSE06 supercell at one k-point, with the atoms held where r²SCAN left them after a search in PBEsol, and corrected for its size", "program": "VASP 6.6.1, with our DFT code for the band gap and the permittivities, and pydefect 0.10.1 for the correction"}, "notes": ["Charges from +1 to −1 were calculated, in a supercell of 60 atoms whose images lie 10.8 Å apart. There, at one mean-value k-point, away from Γ, VASP relaxed ten defect structures with PBEsol, and then, with r²SCAN, the best at each charge that the defect held. A relaxation stops, often at its first step in the second functional, once it is predicted to gain under 4 meV more in the first or 8 meV in the second, and that gain is counted. One that runs out of steps may have up to 50 meV left. The size correction (after Kumagai and Oba) uses a static permittivity of 28 to 29 by axis.", "Only the nearest neighbours are listed, so longer bonds may be left out.", "A shallow level's depth isn't the hybrid's own, since the model takes its mass and permittivity from the study in r²SCAN.", "The remaining notes are on the crystal's structure and ground state.", "In an intermetallic compound, boride, carbide or silicide of a transition metal, the gap in r²SCAN can be too wide as well as too narrow."], "caution": "Some of these results are doubtful; see the notes after them.", "structure": {"cell": {"a": 5.783, "c": 11.537}, "sites": [["Ti", "8c", 0, 0, 0.2422], ["Ni", "8d", 0.2453, 0.25, 0.125], ["Ga", "4a", 0, 0, 0], ["Sb", "4b", 0, 0, 0.5]], "relaxed_in": "r²SCAN", "starting_structure": "a calculated one from the Open Quantum Materials Database"}, "values": {"host_band_gap_eV": 0.71, "stable_charges": [1, 0], "further_charges_may_be_stable": true, "transition_levels": [{"charges": "+1/0", "above_valence_band_eV": 0.7, "below_conduction_band_eV": 0.01, "kind": "shallow donor"}]}, "ground_state": {"method": "r²SCAN", "program": "our DFT code", "energy_above_hull_meV_per_atom": 0, "magnetic_order": "none"}, "notes_on_the_results": {"notes": ["VASP then ran HSE06 on two of the defect's structures and on the perfect cell, with the atoms held. Those are the states that were stable in r²SCAN or might become so, and the hybrid hasn't tested any other charge. The valence-band top is the perfect cell's highest level, moved by r²SCAN's step from its k-point to the true top, and the gap of 0.7 eV is HSE06's by our DFT code. These values leave out spin–orbit coupling, which hardly changes the ground state's gap.", "As the Fermi level rises through the gap, the defect's charge goes from +1 to 0. (+1/0) is shallow: no deeper state of its electron was found, and a hydrogen-like model with a calculated band mass of 0.87 free-electron masses binds it by roughly 0.015 eV. No negative state was found to be stable in the gap.", "Counting from the valence-band top, the study from r²SCAN's energies, in the same gap, has (+1/0) shallow, about 0.015 eV from the conduction-band bottom by a hydrogen-like model.", "At a charge of +1, it has 4 Ni at 2.50 Å and 6 Ti at 2.91 to 3.00 Å, where Sb had 4 Ni at 2.52 Å and 6 Ti at 2.89 to 2.97 Å.", "In HSE06 some of the charge is in a band at a charge of 0, so that state is left out.", "This method can miss carriers that trap themselves on low-spin Co in its oxides, so it may miss one on Ni here, and a shallow level may in truth be deep. At a charge of −1 the extra electrons spread widely from each of the search's usual starting structures that settled in PBEsol, whose conduction band lies too low. So four distorted starting structures were relaxed again at a k-point where that band lies 0.25 eV higher. None gave a settled structure with those electrons localised in the gap. A DX centre isn't ruled out.", "These further numbers aren't settled. A state at a charge of 0 isn't counted, since some of the charge is in a band. If it is counted, then by HSE06's own states, at +1 and 0, (+1/0) lies 0.01 eV below the conduction-band bottom. The energy of so spread an electron depends on the cell. At its one k-point, the perfect crystal's lowest empty level lies 0.22 eV above the conduction-band bottom, and the electron gains up to 0.14 eV by exchange with itself."], "on_the_method": {"known_error": "Twenty donors' levels were 0.13 eV from measured ones on average, but the eight deeper than 0.1 eV were 0.3 off and the worst 1.2."}}, "run_times": {"this_property": ["Our DFT code, r²SCAN single point (12 atoms, 75 k-points): 10 s on 4 vCPUs (AMD EPYC).", "Our DFT code, HSE06 single point with band energies (12 atoms, 75 k-points, bands at 2 k-points): 1.9 min on 16 vCPUs (AMD EPYC).", "Our DFT code, r²SCAN single point with band energies (12 atoms, 5×5×5 k-mesh, bands at 4 k-points): 13 s on 4 vCPUs (AMD EPYC).", "Our DFT code, r²SCAN DFPT Γ-point phonons, permittivity and Born charges with their ground state (12 atoms, 200 k-points, further k-points of its own for the field's response): 89 s on 16 vCPUs (AMD EPYC).", "pydefect, finite-size charge corrections, 10 runs: 2 to 3 s each on 4 vCPUs (AMD EPYC), summing to 21 s.", "Its runs, timed or not, include those on the perfect crystal, and the semilocal search for the defect's structures."]}}